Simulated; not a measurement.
{"formula": "PaNp2S6", "space_group": "Immm", "property": "plasma frequency and Fermi velocity", "method": {"name": "r²SCAN", "program": "The DFT code and BoltzTraP2 26.3.1", "known_error": "In our tests on 28 metals, its plasma frequencies missed the measured ones by 13% in the median and were mostly too high, most of all in the magnets Fe and FeSn, at 1.7 and 2.6 times the measured."}, "notes": ["BoltzTraP2 interpolated the bands from 768 irreducible k-points. The sums over the Fermi surface are at 300 K, without spin–orbit coupling, averaged over magnetic domains. The plasma frequency is Drude's, unscreened. All electrons are taken to have one mean free path λ, which isn't calculated. Correlations that make electrons heavier are left out.", "In reality an actinide's 5f bands are much changed by spin–orbit coupling and by correlation, which are left out, so these figures are only a rough guide wherever those bands reach the Fermi level.", "These are the figures of the magnetic order that is given, and can change much with that order.", "The remaining notes are on the crystal's structure and ground state.", "Few compounds of Pa have been made, so a missing competing phase is likelier than usual.", "A partly filled 5f shell has several states in r²SCAN, and a calculation can end in one that is up to 0.1 eV per atom above the lowest, with another gap and another ranking of the magnetic orders.", "The ground state's moments on neptunium are the spins alone, without the orbital moments that spin–orbit coupling brings. The real moments on neptunium, and their order, may be quite different, or they may vanish.", "r²SCAN puts the filled 5f levels of protactinium and neptunium too high and the empty ones too low, which can close a gap, and then makes its magnetic order unreliable.", "r²SCAN can give a metal moments that are too large, or that the real one lacks, and can choose the wrong order."], "caution": "The crystal's structure or ground state is in some doubt; see the notes after the results.", "structure": {"cell": {"a": 4.68, "b": 6.527, "c": 13.629}, "sites": [["Pa", "2a", 0, 0, 0], ["Np", "4i", 0, 0, 0.3325], ["S", "4h", 0, 0.2608, 0.5], ["S", "8l", 0, 0.2496, 0.1627]], "relaxed_in": "r²SCAN", "starting_structure": "a calculated one from the Alexandria database"}, "values": {"plasma_frequency_eV": 0.51, "rms_fermi_velocity_1e5_m_per_s": 0.74, "resistivity_times_mean_free_path_1e-16_ohm_m2": 155, "lowest_plasma_frequency_eV": 0.42, "highest_plasma_frequency_eV": 0.65, "resistivity_times_mean_free_path_along_best_axis_1e-16_ohm_m2": 110, "resistivity_times_mean_free_path_along_worst_axis_1e-16_ohm_m2": 237, "spin_polarisation_of_current_percent": 100}, "ground_state": {"method": "r²SCAN", "program": "dft", "energy_above_hull_meV_per_atom": 0, "magnetic_order": "ferromagnetic", "kind_of_order_is_decided_in_this_method": false}, "notes_on_the_results": {"notes": ["The plasma frequency is 0.65 eV along c, 0.44 along a and 0.42 along b, with a root mean square of 0.51.", "The resistivity times λ is 110 × 10⁻¹⁶ Ω m² along c, 165 along a and 237 along b, with a harmonic mean of 155.", "The mean plasma frequency is 0.51 eV for the majority spin and 0.00 eV for the minority spin, which add in squares. In these sums the two spins have 0.43 and 0.00 states per eV and atom. With one relaxation time, the current's spin polarisation is 100%, in favour of the majority spin.", "The remaining notes are on the crystal's structure and ground state.", "The magnetic order is undecided, since an order that lay near or below parallel spins in rougher runs has no final run on this structure.", "A distortion to a lower symmetry strains the crystal by up to 1.4% and shifts atoms by up to 0.02 Å, which is averaged out in the structure that is given."]}, "run_times": {"this_property": ["r²SCAN single point with band energies, 5 runs (9 atoms, 432 k-points, spin-polarised): from 2.2 min (bands at 282 k-points) to 3.0 min (bands at 102 k-points) on 16 vCPUs (Intel Xeon), summing to 13 min.", "BoltzTraP2, band interpolation and Boltzmann transport, 3 runs (9 atoms): from 3 s (3 bands, 102 irreducible k-points) to 4 s (4 bands, 768 irreducible k-points) on 4 vCPUs (AMD EPYC), summing to 10 s.", "Together these used 3.5 vCPU-hours."]}}